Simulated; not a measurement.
{"formula": "BaSrBiSbO6", "space_group": "R3", "property": "Bader charges", "method": {"name": "r²SCAN, with Bader's analysis of the density", "program": "our DFT code", "known_error": "In our tests on over 100 crystals, our DFT code's and VASP's mean charges of an element differed by 0.01 e in the median, and by about 0.3 e at most, in perchlorates, where our DFT code's match a calculation with all the electrons."}, "notes": ["A Bader charge is not an oxidation state: in a salt it's usually smaller, and in an alloy it also counts how the atoms share the space.", "Our own script averages the atoms' charges, and gives any maximum of the density on a bond between two like atoms of a non-metal or metalloid to those atoms.", "The values leave out spin–orbit coupling.", "The remaining notes are on the crystal's structure and ground state.", "With spin–orbit coupling a gap in r²SCAN is usually too narrow, so it needn't be nearer the real one than the gap without."], "structure": {"cell": {"a": 6.05, "c": 14.47}, "sites": [["Ba", "3a", 0, 0, 0], ["Sr", "3a", 0, 0, 0.4884], ["Bi", "3a", 0, 0, 0.7485], ["Sb", "3a", 0, 0, 0.2491], ["O", "9b", 0.0333, 0.5758, 0.9984], ["O", "9b", 0.1036, 0.3654, 0.8382]], "relaxed_in": "r²SCAN", "starting_structure": "a calculated one from the Materials Project"}, "values": {"mean_charges_e": {"Ba": 1.58, "Sr": 1.64, "Bi": 1.98, "Sb": 3.0, "O": -1.37}, "mean_basin_volumes_Å3": {"Ba": 22.7, "Sr": 17.6, "Bi": 16.7, "Sb": 9.0, "O": 14.5}}, "ground_state": {"method": "r²SCAN", "program": "our DFT code", "energy_above_hull_meV_per_atom": 21, "magnetic_order": "none"}, "notes_on_the_results": {"notes": ["The remaining notes are on the crystal's structure and ground state.", "Without spin–orbit coupling, a wide gap in r²SCAN of an oxide of Bi is typically within about 10% of the measured edge of absorption."]}, "run_times": {"this_property": ["Our DFT code, r²SCAN single point with Bader charges (10 atoms, 7×7×7 k-mesh): 22 s on 4 vCPUs (AMD EPYC)."]}}